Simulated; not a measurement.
{"formula": "Mg3AgAu2", "space_group": "P4/mmm", "property": "plasma frequency and Fermi velocity", "method": {"name": "r²SCAN", "program": "The DFT code and BoltzTraP2 26.3.1", "known_error": "In our tests on 28 metals, its plasma frequencies missed the measured ones by 13% in the median and were mostly too high, most of all in the magnets Fe and FeSn, at 1.7 and 2.6 times the measured."}, "notes": ["BoltzTraP2 interpolated the bands from 1155 irreducible k-points. The sums over the Fermi surface are at 300 K, without spin–orbit coupling. The plasma frequency is Drude's, unscreened. All electrons are taken to have one mean free path λ, which isn't calculated. Correlations that make electrons heavier are left out."], "structure": {"cell": {"a": 3.286, "c": 9.816}, "sites": [["Mg", "1a", 0, 0, 0], ["Mg", "2g", 0, 0, 0.3278], ["Ag", "1d", 0.5, 0.5, 0.5], ["Au", "2h", 0.5, 0.5, 0.1657]], "relaxed_in": "r²SCAN", "starting_structure": "a calculated one from the Alexandria database"}, "values": {"plasma_frequency_eV": 8.07, "rms_fermi_velocity_1e5_m_per_s": 12.8, "resistivity_times_mean_free_path_1e-16_ohm_m2": 9.99, "lowest_plasma_frequency_eV": 7.87, "highest_plasma_frequency_eV": 8.17, "resistivity_times_mean_free_path_along_best_axis_1e-16_ohm_m2": 9.66, "resistivity_times_mean_free_path_along_worst_axis_1e-16_ohm_m2": 10.7}, "ground_state": {"method": "r²SCAN", "program": "dft", "energy_above_hull_meV_per_atom": 11, "magnetic_order": "none"}, "notes_on_the_results": {"notes": ["The plasma frequency is 8.17 eV in the ab plane and 7.87 along c, with a root mean square of 8.07. On their own k-mesh, these sums have 0.27 states per eV and atom at the Fermi level.", "The resistivity times λ is 9.66 × 10⁻¹⁶ Ω m² in the ab plane and 10.7 along c, with a harmonic mean of 9.99.", "The remaining notes are on the crystal's structure and ground state.", "The crystal lies 11 meV per atom above another structure of this formula, one from Alexandria in space group P-3m1."]}, "run_times": {"this_property": ["r²SCAN single point with band energies, 5 runs (6 atoms, 432 k-points): from 13 s (bands at 84 k-points) to 26 s (bands at 320 k-points) on 4 vCPUs (AMD EPYC), summing to 1.8 min.", "r²SCAN single point with band energies, 2 runs (6 atoms, 432 k-points): 8 s (bands at 462 k-points) and 15 s (bands at 1,155 k-points) on 16 vCPUs (AMD EPYC).", "BoltzTraP2, band interpolation and Boltzmann transport, 4 runs (6 atoms, 5 bands): from 9 s (192 irreducible k-points) to 23 s (1,155 irreducible k-points) on 4 vCPUs (AMD EPYC), summing to 56 s.", "Together these used 17 vCPU-minutes."]}}